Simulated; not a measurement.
{"material": "Fd-3m PrMg₂(100) on P4₂/mnm RuO₂(110)", "family": "joints between two conductors", "design": {"substrate": "RuO2", "film": "PrMg2", "fit": 1}, "method": "One abrupt interface between two stoichiometric slabs in vacuum, at 0 K, with the film strained to the substrate. Indices are on the axes of each space group's standard setting. Each crystal was relaxed beforehand in r²SCAN+rVV10 in VASP. The learned potential PET-MAD ranked its faces and endings, and with D3 chose the arrangement, and but for magnetic metals and some other magnets set the film's thinning and inner displacements and each slab's far face, which DFT holds as they are. r²SCAN+rVV10 in our DFT code (PAW, 480 eV, dipole correction) relaxed up to 6 Å on each side of the interface, and the same atoms of each slab alone, for up to three pairs of endings. The values are those of the pair with the highest work of separation less the cost of its two cuts, which is the potential's less what the bare slabs gain in DFT.", "check_against_measurements": {"summary": "The works were compared with published values for 30 pairs. The 6 pairs of solid elements, whose values rest on estimated surface energies, were 0.27 J/m² off (root mean square), but the 24 of a metal on a carbide, nitride or boride, mostly measured as liquid drops and then raised by 28% (the median by which the solid metals' calculated surface energies exceed their liquids' measured surface tensions), were 1.3 J/m² too high on average, and their differences hardly beat predicting none (1.15 against 1.26 J/m²). The work functions of 41 faces, nearly all of elements, were 0.31 eV off, and 0.11 eV too low on average. Works between other compounds, and the distance, are unchecked. About a fifth of the library was added after this comparison: most of its magnets, ordered alloys and semimetals, every crystal of over 24 atoms, and those with Pr, Nd or a noble gas.", "properties": {"work of separation": {"bar": "missed, with an error in a change of 1.18 J/m², against a bar of 0.45 and 1.44 for predicting no change", "least_change_taken_as_resolved": "1.45 J/m²"}, "contact potential": {"bar": "missed, with an error in a change of 0.41 eV, against a bar of 0.30 and 0.82 for predicting no change", "least_change_taken_as_resolved": "0.45 eV"}}}, "warnings": ["The 4f electrons of Pr are held in the core, as for a trivalent atom, by pslibrary's PAW files with an added f projector that was set by agreement with VASP.", "Nothing tests how far the two crystals would react in time, or whether this interface could be grown. Other faces, endings or oxygen contents can give very different values."], "substrate": {"formula": "RuO2", "space_group": "P4_2/mnm", "lattice_lengths_A": [4.469, 4.469, 3.11], "face": "(110)", "cells_in_the_ending": 1, "outer_planes_before_relaxing": "O, Ru₂O₂ at 1.2 Å, O at 2.5 Å", "on_the_relaxed_bare_face": "each element's outermost atom lies at a depth of 0.0 Å for O and 1.1 Å for Ru", "bare_work_function_eV": 5.48}, "film": {"formula": "PrMg2", "space_group": "Fd-3m", "lattice_lengths_A": [8.689, 8.689, 8.689], "face": "(100)", "cells_in_the_ending": 1, "outer_planes_before_relaxing": "Pr, Mg₂ at 1.1 Å, Pr at 2.2 Å", "on_the_relaxed_bare_face": "each element's outermost atom lies at a depth of 0.0 Å for Pr and 0.7 Å for Mg", "note": "The lattice lengths are the unstrained crystal's, and the bare levels the strained film's.", "bare_work_function_eV": 3.07}, "fit": "1 cell of PrMg₂(100) on 2 of RuO₂(110), with [01-1] along [001], in 39.3 Å² and 66 atoms; the film is strained by +2.9% and +1.2% in the plane and −1.2% along its normal", "values": {"work_of_separation_J_per_m2": 4.05, "shortest_distance_across_A": 1.94, "contact_potential_eV": -2.42}, "standard_errors": {}, "definitions": {"work_of_separation_J_per_m2": "The energy to part the interface into two relaxed slabs, with the film still strained.", "shortest_distance_across_A": "The shortest distance between an atom of the substrate and one of the film.", "contact_potential_eV": "The film's work function less the substrate's, on the bare faces that join."}, "search": ["the learned potential PET-MAD, with D3's dispersion, relaxed 30 placings of 3 pairs of endings, and has a work of separation of 4.11 J/m² for this one", "RuO₂ ends, before relaxing and in one cell of its face, in O, Ru₂O₂ at 1.2 Å, O at 2.5 Å", "PrMg₂ ends, before relaxing and in one cell of its face, in Pr, Mg₂ at 1.1 Å, Pr at 2.2 Å", "the potential has no spin, and was given La in place of Pr"], "other_endings": ["in the same DFT with PrMg₂ ending in Mg, Pr at 1.1 Å, Mg₂ at 2.2 Å (the cut goes through a plane of Mg₂, and leaves it partly filled, with Mg), which ranks 0.22 J/m² behind: contact potential −2.24 eV and work of separation 3.90 J/m², with a bare work function of 3.25 eV for PrMg₂ and Mg–O nearest across (its joined cell's furthest atom, of Mg, moved 3.49 Å; less sure, for a rearranged joined cell and a slab that may have changed form)", "in the same DFT with PrMg₂ ending in Mg₂, Pr at 1.1 Å, Mg₂ at 2.2 Å, which ranks 0.28 J/m² behind: contact potential −1.98 eV and work of separation 3.77 J/m², with a bare work function of 3.51 eV for PrMg₂ and Mg–O nearest across (its joined cell's furthest atom, of O, moved 0.53 Å)"], "bonding": "shortest distance across 1.94 Å (Mg–O, the film's atom first); contacts within 1.17 times their covalent radii and 0.7 Å of both atoms' shortest: Mg–O 15.3 per nm² at 1.94–2.22 Å, Pr–O 17.8 per nm² at 2.38–2.73 Å, Pr–Ru 10.2 per nm² at 2.83–3.04 Å", "structure": {"cell_A": [[6.22, 0.0, 0.0], [0.0, 6.32, 0.0], [0.0, 0.0, 38.4]], "symbols": "O Ru Ru O O O O Ru Ru O O O O Ru Ru O O O O Ru Ru O O O O Ru Ru O O O O Ru Ru O O O O Ru Ru O O O O Ru Ru O O O Mg Mg Pr Mg Mg Pr Mg Mg Pr Mg Mg Pr Mg Mg Pr Mg Mg Pr", "substrate_atoms": 48, "positions_from_the_learned_potential_A": [[6.22, 0.0, 7.35], [0.0, 3.16, 8.62], [1.55, 0.0, 8.44], [1.56, 1.96, 8.47], [1.56, 4.36, 8.47], [0.0, 0.0, 9.73], [6.22, 3.16, 10.49], [0.0, 0.0, 11.67], [1.55, 3.16, 11.7], [1.56, 5.1, 11.69], [1.56, 1.22, 11.69], [0.0, 3.16, 12.92], [0.0, 0.0, 13.62], [6.22, 3.15, 14.86], [1.55, 6.32, 14.86], [1.55, 1.94, 14.83], [1.56, 4.37, 14.89], [0.01, 0.08, 16.05], [6.21, 3.0, 16.8], [6.15, 6.27, 18.03], [1.56, 3.09, 17.99], [1.56, 5.07, 17.68], [1.55, 1.15, 18.81], [6.22, 3.35, 19.46], [3.11, 0.0, 7.35], [3.11, 3.16, 8.62], [4.66, 0.0, 8.44], [4.67, 1.96, 8.47], [4.67, 4.36, 8.47], [3.11, 0.0, 9.73], [3.11, 3.16, 10.49], [3.11, 0.0, 11.67], [4.67, 3.16, 11.7], [4.67, 5.1, 11.69], [4.67, 1.22, 11.69], [3.11, 3.16, 12.92], [3.11, 0.0, 13.62], [3.11, 3.15, 14.86], [4.66, 0.01, 14.85], [4.67, 1.94, 14.82], [4.67, 4.38, 14.9], [3.1, 0.08, 16.05], [3.12, 3.0, 16.8], [3.18, 6.27, 18.03], [4.66, 3.12, 18.02], [4.67, 5.04, 18.03], [4.66, 1.2, 18.77], [3.11, 3.35, 19.46], [1.56, 0.06, 31.05], [1.56, 3.26, 31.05], [4.67, 4.82, 30.01], [3.13, 1.66, 29.02], [6.2, 1.66, 29.02], [1.55, 4.82, 28.08], [4.67, 3.24, 26.87], [4.67, 0.08, 26.87], [1.56, 1.66, 25.81], [0.0, 4.82, 24.73], [3.11, 4.82, 24.73], [4.66, 1.63, 23.6], [1.55, 0.23, 22.79], [1.56, 3.16, 22.8], [4.66, 4.68, 20.66], [3.14, 1.57, 20.2], [6.19, 1.57, 20.2], [1.55, 5.1, 20.0]], "relaxed_positions_A": [[6.22, 0.0, 7.35], [0.0, 3.16, 8.62], [1.55, 0.0, 8.44], [1.56, 1.96, 8.47], [1.56, 4.36, 8.47], [0.0, 0.0, 9.73], [6.22, 3.16, 10.49], [0.0, 0.0, 11.67], [1.55, 3.16, 11.7], [1.56, 5.1, 11.69], [1.56, 1.22, 11.69], [0.0, 3.16, 12.92], [0.0, 0.0, 13.62], [6.22, 3.14, 14.85], [1.56, 6.3, 14.85], [1.55, 1.92, 14.82], [1.56, 4.37, 14.88], [0.01, 0.1, 16.05], [6.22, 2.97, 16.79], [6.2, 6.18, 18.05], [1.56, 3.03, 17.96], [1.56, 4.96, 17.72], [1.56, 1.11, 18.84], [6.23, 3.29, 19.41], [3.11, 0.0, 7.35], [3.11, 3.16, 8.62], [4.66, 0.0, 8.44], [4.67, 1.96, 8.47], [4.67, 4.36, 8.47], [3.11, 0.0, 9.73], [3.11, 3.16, 10.49], [3.11, 0.0, 11.67], [4.67, 3.16, 11.7], [4.67, 5.1, 11.69], [4.67, 1.22, 11.69], [3.11, 3.16, 12.92], [3.11, 0.0, 13.62], [3.11, 3.14, 14.85], [4.67, 0.0, 14.86], [4.67, 1.92, 14.81], [4.67, 4.38, 14.91], [3.1, 0.09, 16.05], [3.11, 2.97, 16.79], [3.13, 6.18, 18.05], [4.67, 3.1, 17.99], [4.67, 5.01, 17.9], [4.67, 1.16, 18.59], [3.1, 3.29, 19.41], [1.56, -0.04, 31.14], [1.55, 3.16, 31.14], [4.67, 4.72, 30.1], [3.13, 1.56, 29.11], [6.2, 1.56, 29.11], [1.55, 4.72, 28.17], [4.67, 3.14, 26.96], [4.67, -0.02, 26.96], [1.55, 1.56, 25.9], [-0.0, 4.72, 24.82], [3.11, 4.72, 24.82], [4.66, 1.5, 23.59], [1.55, 0.17, 22.89], [1.55, 3.07, 22.85], [4.67, 4.64, 20.61], [3.16, 1.51, 20.19], [6.17, 1.51, 20.19], [1.56, 5.04, 20.11]], "largest_force_eV_per_A": 0.067}, "run_times": ["structure search with the learned potential PET-MAD and D3 (66 atoms): 173 s on 16 vCPUs (AMD EPYC).", "r²SCAN+rVV10 relaxation of a slab in our DFT code, 7 runs (18 to 66 atoms): 22 to 1,926 s each on 16 vCPUs (AMD EPYC, Intel Xeon).", "r²SCAN+rVV10 single point of a slab in our DFT code, 7 runs (18 to 66 atoms): 15 to 187 s each on 16 vCPUs (AMD EPYC, Intel Xeon)."]}